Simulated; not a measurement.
{"formula": "CdZnSe2", "space_group": "Cm", "property": "point defect", "of": {"defect": "Cd on Zn's site", "site": ["Zn", "2a", 0.7485, 0, 0.2447]}, "method": {"name": "r²SCAN+rVV10 supercell at one k-point, searched from several starting structures in PBEsol, corrected for its size, and set against HSE06's band edges", "program": "VASP 6.6.1, with our DFT code for the band edges and the permittivity, and pydefect 0.10.1 for the correction", "known_error": "This sort of defect wasn't checked systematically, but donors' levels deeper than 0.1 eV were 0.4 eV from measured ones on average, and anion vacancies' 0.6 eV; formation energies were 0.5 eV off for Schottky and Frenkel pairs, nearly all in halides, and a like calculation of neutral oxygen vacancies was 0.8 eV off."}, "notes": ["Charges from +2 to −2 were calculated, in a supercell of 48 atoms whose images lie 11.0 Å apart. There, at one mean-value k-point, away from Γ, VASP relaxed 15 defect structures with PBEsol, and then, with r²SCAN+rVV10, the best at each charge that the defect held. A relaxation stops, often at its first step in the second functional, once it is predicted to gain under 4 meV more in the first or 8 meV in the second, and that gain is counted. One that runs out of steps may have up to 50 meV left. The size correction (after Kumagai and Oba) uses a static permittivity of 9.7 to 9.8 by axis. Of two sites it is on the one that is lowest at a charge of 0, by 0.00 eV in PBEsol. Its other charges were started only there, and on another site its levels may differ.", "An electron that might trap itself beside it wasn't sought. Only the nearest neighbours are listed, so longer bonds may be left out.", "The remaining notes are on the crystal's structure and ground state.", "The gap in r²SCAN+rVV10 is typically 20 to 30% too narrow, by our tests."], "caution": "Some of these results are doubtful; see the notes after them.", "structure": {"cell": {"a": 13.726, "b": 4.123, "c": 7.23, "beta": 99.62}, "sites": [["Cd", "2a", 0, 0, 0], ["Cd", "2a", 0.2438, 0, 0.7335], ["Zn", "2a", 0.4926, 0, 0.484], ["Zn", "2a", 0.7485, 0, 0.2447], ["Se", "2a", 0.1949, 0, 0.0709], ["Se", "2a", 0.4381, 0, 0.7878], ["Se", "2a", 0.6731, 0, 0.5285], ["Se", "2a", 0.9295, 0, 0.3179]], "relaxed_in": "r²SCAN+rVV10", "starting_structure": "a calculated one from the Alexandria database"}, "values": {"host_band_gap_eV": 1.85, "stable_charges": [0], "transition_levels": [], "formation_energy_with_fermi_level_at_valence_band_top_eV": {"0": 0.05}, "formation_energy_with_fermi_level_in_mid_gap_eV": 0.05, "growth_for_these_energies": {"favours_the_defect": "most", "chemical_potentials_from_elements_at_0_K_eV": {"Cd": 0.0, "Zn": -0.2}, "in_equilibrium_with": ["the phases into which the crystal would decompose, in its place", "solid CdSe from the Materials Project"]}}, "ground_state": {"method": "r²SCAN+rVV10", "program": "our DFT code", "energy_above_hull_meV_per_atom": 10, "magnetic_order": "none"}, "notes_on_the_results": {"notes": ["Aligned by the mean electrostatic potential, HSE06's valence-band top lies 0.29 eV below r²SCAN+rVV10's, and its conduction-band bottom 0.25 eV above r²SCAN+rVV10's, whose gap is 1.30 eV with the supercell's settings. Unless it is said below, a deep level stays put while those edges move, so its depth changes by that edge's shift.", "The defect is neutral at every Fermi level, with no level in the gap.", "At a charge of 0, it has 4 Se at 2.61 Å, where Zn had 4 Se at 2.46 Å.", "These energies put the crystal 10 meV per atom above its competing phases of other formulas, which is within the functional's error, so it is taken as level with them, which narrows the chemical potentials' range or fixes them.", "With the Fermi level at the valence-band top, the formation energy is 1.51 eV at a charge of +2. By these runs that charge is never stable, and in a larger cell the defect may not keep it.", "The remaining notes are on the crystal's structure and ground state.", "Another structure of this formula, one built by analogy in space group I-42d, lies 5 meV per atom below the crystal."]}, "run_times": {"this_property": ["Our DFT code, r²SCAN single point, 2 runs (8 atoms): 9 s (48 k-points) and 24 s (200 k-points) on 4 vCPUs (AMD EPYC).", "Our DFT code, r²SCAN single point with band energies, 3 runs (8 atoms): from 8 s (48 k-points, bands at 5 k-points) to 26 s (48 k-points, bands at 108 k-points) on 4 vCPUs (AMD EPYC), summing to 51 s.", "Our DFT code, HSE06 single point (8 atoms, 80 k-points): 1.8 min on 16 vCPUs (AMD EPYC).", "Our DFT code, r²SCAN DFPT Γ-point phonons, permittivity and Born charges with their ground state (8 atoms, 128 k-points, 363-point k-mesh for the density and further k-points of its own for the field's response): 2.2 min on 16 vCPUs (AMD EPYC).", "pydefect, finite-size charge corrections, 14 runs: 2 to 3 s each on 4 vCPUs (Intel Xeon), summing to 31 s.", "Its runs, timed or not, include those on the perfect crystal, and any on an element, but not those behind its hull of competing phases."]}}